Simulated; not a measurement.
{"formula": "BaB2Te2S6", "space_group": "P-1", "property": "spin–orbit splittings at the band edges", "method": {"name": "r²SCAN with spin–orbit coupling", "program": "dft", "known_error": "In our tests on 11 semiconductors with no atom heavier than tellurium, r²SCAN's split-off energies were typically 5% under the measured ones (in Carrier and Wei, arXiv:cond-mat/0403409), while its gaps are usually too narrow, and its spin splittings have had only one test against measurement (Sakano et al., arXiv:1205.3005)."}, "notes": ["The bands, and so the gap, were made self-consistent with spin–orbit coupling, with no atom moved.", "The crystal has an inversion, which with time reversal keeps every level twofold, so no band's spins are split.", "Coordinates of k are in the reciprocal axes of the conventional cell.", "The remaining notes are on the crystal's structure and ground state.", "Without spin–orbit coupling, a narrow gap in r²SCAN+rVV10 of a compound of Sb, Te, Hg or Tl can be too wide as well as too narrow."], "caution": "The crystal's structure or ground state is in some doubt; see the notes after the results.", "values": {"r²SCAN_gap_without_the_coupling_eV": 0.82, "r²SCAN_gap_with_the_coupling_eV": 0.84, "valence_top_at": "near k = (0.08, 0.48, 0.5)", "conduction_bottom_at": "near k = (0, 0.08, 0.5)", "valence_spin_splitting_meV": 0, "valence_spin_splitting_coefficient_α_eV_Å": 0, "conduction_spin_splitting_meV": 0, "conduction_spin_splitting_coefficient_α_eV_Å": 0}, "structure": {"cell": {"a": 4.653, "b": 5.493, "c": 12.737, "alpha": 91.26, "beta": 100.47, "gamma": 66.55}, "sites": [["Ba", "1a", 0, 0, 0], ["B", "2i", 0.5313, 0.1859, 0.2121], ["Te", "2i", 0.1554, 0.1237, 0.5795], ["S", "2i", 0.2462, 0.1724, 0.7802], ["S", "2i", 0.3642, 0.3649, 0.0873], ["S", "2i", 0.5118, 0.325, 0.3448]], "relaxed_in": "r²SCAN+rVV10", "starting_structure": "a calculated one from the Alexandria database"}, "ground_state": {"method": "r²SCAN+rVV10", "program": "dft", "energy_above_hull_meV_per_atom": 119, "magnetic_order": "none"}, "notes_on_the_results": {"notes": ["Without the coupling, neither edge is a threefold level that lies clear of the other bands, so no split-off energy is given.", "The remaining notes are on the crystal's structure and ground state.", "The crystal's relaxation moved far from the starting structure."]}, "run_times": {"this_property": ["r²SCAN single point (11 atoms, 32 k-points): 12 s on 4 vCPUs (AMD EPYC).", "r²SCAN single point (11 atoms, 160 k-points): 10 s on 16 vCPUs (AMD EPYC).", "r²SCAN single point with band energies, 3 runs (11 atoms, 84 k-points): from 6 s (bands at 15 k-points) to 16 s (bands at 205 k-points) on 16 vCPUs (AMD EPYC), summing to 32 s.", "r²SCAN+SOC single point with band energies (11 atoms, 50 k-points, with a search for the band edges over many further k-points): 13 s on 16 vCPUs (AMD EPYC).", "Together these used 15 vCPU-minutes."]}}